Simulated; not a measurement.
{"formula": "CsTe2O6", "space_group": "Fd-3m", "property": "orbital make-up of the electronic states", "method": {"name": "r²SCAN, with Löwdin's projections of the states", "program": "our DFT code", "known_error": "In our tests on 61 crystals, our DFT code and VASP agreed within 0.05 eV on a centre and 1 point on a share nine times in ten, but another choice of orbitals often changes a share by 10 to 60% of itself, and typically moves a centre by 0.1 eV, or by 0.3 for an early metal's d and 0.7 for a metal's p."}, "notes": ["Our DFT code projects the states on free atoms' orbitals, made orthogonal by Löwdin's method, and our own script averages over energy, so counts and shares are approximate.", "A shell's centre is the mean energy of the middle 80% of its filled states, over all its element's atoms, and its marks are the means around their 10% and 90% points. Its count includes its share of the bonds, so a formally empty shell has one too.", "What a shell has below the lowest energy that is counted, as in the 2s bands of N, O and F, is left out, so its count can be short.", "Energies are from the Fermi level, and states are counted down to −12 eV, or −17 for Cs 5p and Te 5s. A shell may have gaps between its marks, so its centre is a mean and needn't be a level. Weight in a distant band can pull a mark far out, and the centre too.", "Densities of states are of both spins, and are converged to about 5%, except beside narrow peaks and in dips. Those at the Fermi level are averaged over about 0.1 eV, so beside a steep edge they take in its tail.", "The empty d shell of Cs isn't projected on, though those of Ca, Sr and Ba are. So the other atoms' figures take in part of that weight, and can read up to about a fifth higher than they would beside one of those three.", "The rest of the states lies in shells that aren't named, such as most elements' outer s, or in no orbital, as between the atoms. Most metals' empty p shells aren't projected on, so their neighbours' counts and shares take in part of that weight.", "These states are calculated without spin–orbit coupling, which would split Cs 5p and Te 5p.", "The remaining notes are on the crystal's structure and ground state.", "A measured crystal that otherwise matches it is reported with a distortion to a lower symmetry, which the calculated one lacks.", "A real form can lie above another if it is made at high pressure or temperature. DFT can also misrank two forms, as r²SCAN puts rutile above anatase, and hcp Co above bcc."], "caution": "The crystal's structure or ground state is in some doubt; see the notes after the results.", "structure": {"origin_choice": 2, "cell": {"a": 10.445}, "sites": [["Cs", "8a", 0.125, 0.125, 0.125], ["Te", "16d", 0.5, 0.5, 0.5], ["O", "48f", 0.4332, 0.125, 0.125]], "relaxed_in": "r²SCAN", "starting_structure": "a calculated one from the Materials Project"}, "values": {"filled_shells": {"Cs 5p": {"electrons_per_atom": 6.0, "centre_eV": -8.36, "lower_mark_eV": -8.6, "upper_mark_eV": -7.5}, "Te 5s": {"electrons_per_atom": 0.9, "centre_eV": -10.89, "lower_mark_eV": -13.8, "upper_mark_eV": -1.0}, "Te 5p": {"electrons_per_atom": 1.3, "centre_eV": -7.97, "lower_mark_eV": -9.6, "upper_mark_eV": -5.3}, "O 2p": {"electrons_per_atom": 4.9, "centre_eV": -4.71, "lower_mark_eV": -8.2, "upper_mark_eV": -3.1}}, "states_at_the_fermi_level_per_eV_per_atom": 0.034, "mean_states_per_eV_per_atom_in_ranges_from_the_fermi_level": {"−1.5 to 0 eV": 0.061, "−0.3 to 0 eV": 0.059, "0 to 0.3 eV": 0.026, "0 to 1.5 eV": 0.13}, "shares_at_the_fermi_level_percent": {"O 2p": 48, "Te 5s": 34, "Te 5p": 6, "the rest": 12}, "states_at_the_fermi_level_per_eV_per_atom_of_its_element": {"Te 5s": 0.053, "Te 5p": 0.01, "O 2p": 0.025}}, "ground_state": {"method": "r²SCAN", "program": "our DFT code", "energy_above_hull_meV_per_atom": 9, "magnetic_order": "none"}, "notes_on_the_results": {"notes": ["Within 1.5 eV of the Fermi level the density of states, per eV and atom and averaged over about 0.1 eV, is highest (0.33) at +1.45 eV. Within 1.5 eV of the Fermi level it is lowest (0.022) at +0.10 eV.", "The remaining notes are on the crystal's structure and ground state.", "The crystal lies 9 meV per atom above another structure of this formula, a measured one (COD 4326104) in space group R-3m.", "The ground state's bands, in r²SCAN, touch or overlap only slightly, and that functional can close a real gap."]}, "run_times": {"this_property": ["Our DFT code, r²SCAN single point with density of states (18 atoms, 5×5×5 k-mesh, 11×11×11 k-mesh for the density of states): 12 s on 16 vCPUs (AMD EPYC)."]}}